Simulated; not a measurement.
{"formula": "K3TaTe2S2", "space_group": "Fmm2", "property": "relaxed structure and formation energy", "method": {"name": "r²SCAN+rVV10", "program": "dft"}, "notes": ["A learned potential took the relaxation's first steps, and DFT finished it. No distortion of lower symmetry was looked for, except any that an order of spins or orbitals brings, so the crystal may be unstable against one.", "The values with spin–orbit coupling rest on a further run, with no atom moved. All the others leave it out.", "The hull is built from a list of measured and predicted phases of these elements, in the same method. Most of those were relaxed by a learned potential and then loosely by DFT, which in a few left the potential's cell as it was.", "In our tests the cohesive energies of 22 transition metals missed by 0.4 eV per atom on average, and a compound carries its elements' errors in proportion.", "A label such as K1 counts that element's sites, in the structure's order.", "The formation energy is relative to bcc K, bcc Ta, trigonal Te and orthorhombic S₈.", "Our list of phases has no other structure of this formula, so none was compared.", "The gap in r²SCAN+rVV10 is typically 20 to 30% too narrow, by our tests."], "values": {"formation_energy_eV_per_atom": -1.202, "energy_above_hull_meV_per_atom": 31, "cohesive_energy_eV_per_atom": 3.99, "band_gap_eV": 1.91, "gap_is_direct": true, "least_direct_gap_eV": 1.91, "density_g_per_cm3": 3.78, "volume_Å3_per_atom": 33.94, "magnetic_order": "none", "formation_energy_with_spin_orbit_eV_per_atom": -1.2, "band_gap_with_spin_orbit_eV": 1.84, "least_direct_gap_with_spin_orbit_eV": 1.84, "dimensions_of_bonding": 3, "is_polar": true, "nearest_neighbours_Å": {"Ta–S": 2.25, "Ta–Te": 2.65, "K–S": 3.18}, "neighbours": {"K1": "4 S (2 at 3.25 and 2 at 3.85 Å, the nearest two 68° apart), 4 Te (2 at 3.71 and 2 at 3.99 Å) and 1 Ta at 3.99 Å [KS₄Te₄ triangular dodecahedron]", "K2": "2 S at 3.18 Å and 4 Te (2 at 3.49 and 2 at 3.52 Å)", "Ta": "2 S at 2.25 Å (109° apart) and 2 Te at 2.65 Å [TaS₂Te₂ tetrahedron]", "Te": "1 Ta at 2.65 Å and 6 K at 3.49 to 3.99 Å", "S": "1 Ta at 2.25 Å and 4 K (2 at 3.18, 1 at 3.25 and 1 at 3.85 Å)"}, "lowest_mixture_of_other_formulas": [{"formula": "K2Ta3S6", "space_group": "Cmc2_1", "share_of_atoms": 0.458, "formation_energy_eV_per_atom": -1.432, "structure_is_by_analogy": true}, {"formula": "K2Te2", "space_group": "Pbam", "share_of_atoms": 0.375, "formation_energy_eV_per_atom": -1.014, "structure_is_by_analogy": true}, {"formula": "K5Te3", "space_group": "I4/m", "share_of_atoms": 0.167, "formation_energy_eV_per_atom": -1.177, "structure_is_from": "the Materials Project"}], "energy_above_that_mixture_meV_per_atom": 31}, "structure": {"cell": {"a": 10.708, "b": 11.998, "c": 8.454}, "sites": [["K", "4a", 0, 0, 0], ["K", "8b", 0.25, 0.25, 0.106], ["Ta", "4a", 0, 0, 0.5279], ["Te", "8c", 0, 0.1836, 0.3528], ["S", "8d", 0.1706, 0, 0.6824]], "relaxed_in": "r²SCAN+rVV10", "before_relaxation": {"source": "a calculated one from the Open Quantum Materials Database", "space_group": "Fmm2", "cell": {"a": 10.986, "b": 12.231, "c": 8.503}, "sites": [["K", "4a", 0, 0, 0], ["K", "8b", 0.25, 0.25, 0.1016], ["Ta", "4a", 0, 0, 0.5273], ["Te", "8c", 0, 0.181, 0.3506], ["S", "8d", 0.1676, 0, 0.6816]]}}, "notes_on_the_results": {"notes": ["The relaxed crystal is itself among the listed phases, one built by analogy with a form of K₃TaTe₂Se₂.", "No moments survive from a start with parallel spins.", "The band gap is direct, at the zone-boundary point k = (0, 0, 1). Here k is in the reciprocal axes of the conventional cell."], "on_the_method": {"known_error": "On compounds with a large volume per atom in our tests, it missed measured formation enthalpies by 0.06 eV per atom and volumes by 1.7% on average. Its competing phases and elements may have used any of our builds. Put on one zero, their energies agreed within 0.13 meV per atom in nine of ten, but about one magnetic run in fifty ended in another state."}}, "run_times": {"relaxation_and_ground_state": ["The learned potential PET-MAD, first guess at the structure, which DFT may not use (8 atoms): 11 s on 4 vCPUs (AMD EPYC).", "r²SCAN+rVV10 single point, 3 runs (8 atoms): from 4 s (3×3×3 k-mesh) to 11 s (192 k-points) on 4 vCPUs (AMD EPYC), summing to 24 s.", "r²SCAN+rVV10 relaxation (8 atoms, 45 k-points, 6 steps): 13 s on 4 vCPUs (AMD EPYC).", "r²SCAN+rVV10 single point with band energies, 2 runs (8 atoms, 45 k-points): 5 s (bands at 4 k-points) and 12 s (bands at 50 k-points) on 4 vCPUs (AMD EPYC).", "r²SCAN+rVV10+SOC single point with band energies (8 atoms, 3×3×3 k-mesh, bands at 9 k-points): 12 s on 16 vCPUs (Intel Xeon).", "Together these used 7.5 vCPU-minutes."]}}